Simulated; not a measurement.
{"formula": "RaGa2O4", "space_group": "P6_322", "property": "spin–orbit splittings at the band edges", "method": {"name": "r²SCAN with spin–orbit coupling", "program": "dft", "known_error": "In our tests on 11 semiconductors with no atom heavier than tellurium, r²SCAN's split-off energies were typically 5% under the measured ones (in Carrier and Wei, arXiv:cond-mat/0403409), while its gaps are usually too narrow, and its spin splittings have had only one test against measurement (Sakano et al., arXiv:1205.3005)."}, "notes": ["The bands, and so the gap, were made self-consistent with spin–orbit coupling, with no atom moved.", "Coordinates of k are in the reciprocal axes of the conventional cell.", "The remaining notes are on the crystal's structure and ground state.", "Nearly all the compounds of Ra from which the hull is built are copies of like elements' compounds, so a missing competing phase is likelier than usual.", "The gap in r²SCAN is typically 20 to 30% too narrow, by our tests."], "structure": {"cell": {"a": 5.368, "c": 9.244}, "sites": [["Ra", "2b", 0, 0, 0.25], ["Ga", "4f", "1/3", "2/3", 0.0517], ["O", "2c", "1/3", "2/3", 0.25], ["O", "6g", 0.66, 0, 0]], "relaxed_in": "r²SCAN", "starting_structure": "a guess, made by putting other elements into another crystal's structure, with its cell estimated from like compounds, by learned potentials and a fit to DFT's volumes"}, "values": {"r²SCAN_gap_without_the_coupling_eV": 3.52, "r²SCAN_gap_with_the_coupling_eV": 3.49, "valence_top_at": "near k = (0.02, 0, 0)", "conduction_bottom_at": "Γ", "valence_spin_splitting_meV": 5, "valence_spin_splitting_coefficient_α_eV_Å": 0.09, "conduction_spin_splitting_meV": 0, "conduction_spin_splitting_coefficient_α_eV_Å": "under 0.05"}, "ground_state": {"method": "r²SCAN", "program": "dft", "energy_above_hull_meV_per_atom": 8, "magnetic_order": "none"}, "notes_on_the_results": {"notes": ["Without the coupling, neither edge is a threefold level that lies clear of the other bands, so no split-off energy is given.", "Spins at the valence edge: the band's two branches lie 5.0 meV apart. The edge lies 0.028 Å⁻¹ from Γ, where time reversal makes them meet, and 1.3 meV higher than the band there. Near Γ they part by 2αk, with a linear coefficient α of 0.09 eV Å in every direction. The spins point towards the point or away from it, in a radial pattern, one way where k lies along [0 0 1] and the other way where it lies across that. Their component along any one axis makes up at most 38% of their squared length, with each direction of k weighted by its splitting squared. But the spin–orbit field that splits the branches keeps less to one axis than the spins do, since they follow it more fully along some axes than along others. The field's share, which is the largest α² over the sum of α² along α's three principal axes, is 34%, and counts as the overall share. Rashba's pattern makes up 0% of the spins' squared length, with the same weights.", "Spins at the conduction edge: the band's two branches lie within 1 meV of each other. Near Γ they have no splitting that is linear in k, or one with a coefficient under 0.05 eV Å.", "The remaining notes are on the crystal's structure and ground state.", "The crystal lies 8 meV per atom above another structure of this formula, one built by analogy with a form of BaGa₂O₄, in space group P6_3."]}, "run_times": {"this_property": ["r²SCAN+SOC single point with band energies (14 atoms, 75 k-points, with a search for the band edges over many further k-points): 5.5 min on 16 vCPUs (Intel Xeon)."]}}